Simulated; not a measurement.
{"formula": "MgCd4Te5", "space_group": "R3m", "property": "electronic permittivity and Born charges", "method": {"name": "HSE06 perturbation theory, with the ions held, on the structure from r²SCAN+rVV10", "program": "dft", "known_error": "In our tests of HSE06 on 19 crystals without moments, the electronic permittivity was typically 2% from the measured one, and at worst 35% too low."}, "notes": ["Those differ slightly, which adds to the error of any difference between the runs, and can by itself fail a check.", "The structure's stability wasn't tested in HSE06.", "The values leave out spin–orbit coupling.", "The remaining notes are on the crystal's structure and ground state.", "The gap in r²SCAN+rVV10 is typically 20 to 30% too narrow, by our tests.", "With spin–orbit coupling a gap in r²SCAN+rVV10 is usually too narrow, so it needn't be nearer the real one than the gap without."], "caution": "Some of these results are doubtful; see the notes after them.", "structure": {"cell": {"a": 4.601, "c": 56.287}, "sites": [["Mg", "3a", 0, 0, 0], ["Cd", "3a", 0, 0, 0.1998], ["Cd", "3a", 0, 0, 0.3991], ["Cd", "3a", 0, 0, 0.6001], ["Cd", "3a", 0, 0, 0.7995], ["Te", "3a", 0, 0, 0.1496], ["Te", "3a", 0, 0, 0.3488], ["Te", "3a", 0, 0, 0.5499], ["Te", "3a", 0, 0, 0.7493], ["Te", "3a", 0, 0, 0.9504]], "relaxed_in": "r²SCAN+rVV10", "starting_structure": "a calculated one from the Alexandria database"}, "values": {"electronic_permittivity": null, "refractive_index": null, "principal_refractive_indices": null, "birefringence": null, "reflectance_below_the_gap": null, "electronic_polarisability_Å3_per_formula_unit": null, "electronic_permittivity_tensor": null, "born_charges_e": null}, "ground_state": {"method": "r²SCAN+rVV10", "program": "dft", "energy_above_hull_meV_per_atom": 1, "magnetic_order": "none"}, "notes_on_the_results": {"notes": ["The numbers that follow are only as calculated, and are too unsure to count as results. The response to a field didn't converge with the k-points of our usual mesh, and a run on a finer one gave no result.", "Electronic permittivity ε∞, with the ions held: 6.32 in the plane of a and b and 6.25 along c, with a mean of 6.30. Well below the gap and above the vibrations, the mean gives a refractive index of 2.509, and the birefringence is 0.014, with the lower index for a field along c.", "Born charges in e, as means over directions, with their range over an element's sites: Mg +2.02, Cd +2.15 to +2.19, Te −2.21 to −2.06.", "Where the gap without exact exchange is narrow or closed, as it is here, HSE06's electronic permittivity can be far off."]}, "run_times": {"this_property": ["HSE06 single point (10 atoms, 25 k-points): 25 s on 16 vCPUs (AMD EPYC).", "HSE06 DFPT permittivity and Born charges with their ground state (10 atoms, 25 k-points): 12 min on 32 vCPUs (AMD EPYC).", "r²SCAN DFPT permittivity and Born charges with their ground state (10 atoms, 25 k-points): 3.6 min on 4 vCPUs (AMD EPYC).", "r²SCAN DFPT permittivity and Born charges with their ground state (10 atoms, 100 k-points, further k-points of its own for the field's response): 88 s on 16 vCPUs (AMD EPYC).", "HSE06 DFPT permittivity and Born charges with their ground state, unfinished (10 atoms, 121 k-points): 10 h on 32 vCPUs (AMD EPYC).", "Together these used 327 vCPU-hours."]}}